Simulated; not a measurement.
{"formula": "Hf7ZrO16", "space_group": "P1", "property": "surface energy and band edges", "of": {"face": "(1 0 -1)", "terminations": ["O, with O at 0.28 Å, O at 0.41 Å, O at 0.53 Å and Hf2O at 1.10 Å beneath it as cut", "2 O, with O at 0.36 Å and Zr at 0.80 Å beneath it as cut"]}, "method": {"name": "r²SCAN on a slab", "program": "dft"}, "notes": ["The cut breaks 13.2 Hf–O (2.03 to 2.25 Å) and 2.2 Zr–O (2.15 Å) bonds per nm², for the two new faces together.", "The slab's two sides differ, so its energy and stress are their means, and any pair of numbers is in the order of the terminations.", "The slab is bare and stoichiometric. A learned potential (PET-OMat) chose its cut.", "The values leave out spin–orbit coupling.", "The remaining notes are on the crystal's structure and ground state.", "The gap in r²SCAN is typically 20 to 30% too narrow, by our tests."], "caution": "Some of these results are doubtful; see the notes after them.", "structure": {"cell": {"a": 7.137, "b": 7.146, "c": 7.276, "alpha": 119.25, "beta": 119.16, "gamma": 90.33}, "sites": [["Hf", "1a", 0, 0, 0], ["Hf", "1a", 0.0167, 0.0165, 0.4999], ["Hf", "1a", 0.0326, 0.5323, 0.5653], ["Hf", "1a", 0.0493, 0.5493, 0.065], ["Hf", "1a", 0.4997, 0.4991, 0.0001], ["Hf", "1a", 0.5324, 0.0313, 0.5646], ["Hf", "1a", 0.5497, 0.0486, 0.0646], ["Zr", "1a", 0.5174, 0.5161, 0.5013], ["O", "1a", 0.0004, 0.8604, 0.6645], ["O", "1a", 0.1216, 0.3709, 0.7642], ["O", "1a", 0.1782, 0.928, 0.3012], ["O", "1a", 0.1861, 0.5481, 0.398], ["O", "1a", 0.3207, 0.1787, 0.1639], ["O", "1a", 0.3693, 0.7268, 0.8975], ["O", "1a", 0.389, 0.1384, 0.8005], ["O", "1a", 0.4096, 0.6602, 0.2634], ["O", "1a", 0.5011, 0.359, 0.6654], ["O", "1a", 0.6224, 0.8726, 0.7653], ["O", "1a", 0.6784, 0.4272, 0.2992], ["O", "1a", 0.6877, 0.0481, 0.3991], ["O", "1a", 0.8202, 0.6811, 0.1643], ["O", "1a", 0.8688, 0.2279, 0.8988], ["O", "1a", 0.8918, 0.6402, 0.802], ["O", "1a", 0.9104, 0.1598, 0.2646]], "relaxed_in": "r²SCAN", "starting_structure": "an ordered model of a disordered alloy, made by putting other elements into a structure from the Materials Project or the Crystallography Open Database and relaxing it with the learned potential PET-OMat", "slab": {"atoms": 72, "thickness_A": 17.7, "surface_cell": {"a": 7.15, "b": 7.28, "gamma": 60.8}}}, "values": {"mean_surface_energy_J_per_m2": null, "ionisation_energy_eV": null, "electron_affinity_eV": null}, "ground_state": {"method": "r²SCAN", "program": "dft", "energy_above_hull_meV_per_atom": 20, "magnetic_order": "none"}, "notes_on_the_results": {"notes": ["As cut, the slab has an electric field inside, from a polar cut or from charge that passes between its sides, and it wasn't relaxed. Another termination of this face needn't have one. Such a field tilts a slab's levels, and makes its energy depend on its thickness. So its figures are unreliable, and none is given as a value."], "on_the_method": {"known_error": "None applies, since it gives no value."}}, "run_times": {"this_property": ["The learned potential PET-OMat, first guess at the structure, which DFT may not use (24 atoms): 11 s on 4 vCPUs (Intel Xeon).", "The learned potential PET-OMat, screening and relaxations of candidate slabs, 6 runs (at most 128 atoms): from 76 s (1 face) to 4.9 min (13 faces) on 16 vCPUs, summing to 19 min.", "r²SCAN single point, 49 runs: from 21 s (96 atoms, 2 k-points, cell with vacuum) to 22 min (144 atoms, 40 k-points, cell with vacuum) on 16 vCPUs (AMD EPYC), summing to 3.9 h.", "r²SCAN single point, 8 runs: from 21 s to 46 s (both of those: 24 atoms, 45 k-points) on 4 vCPUs (AMD EPYC), summing to 4.4 min.", "r²SCAN relaxation in a fixed cell, 8 runs (cell with vacuum): from 30 s (48 atoms, 9 k-points, 5 steps) to 6.1 min (144 atoms, 6 k-points, 8 steps) on 16 vCPUs (AMD EPYC), summing to 16 min.", "r²SCAN single point with band energies, 4 runs (cell with vacuum): from 83 s (72 atoms, 9 k-points, bands at 20 k-points) to 6.4 min (144 atoms, 6 k-points, bands at 17 k-points) on 16 vCPUs (AMD EPYC), summing to 14 min.", "r²SCAN single point with band energies (24 atoms, 3×3×3 k-mesh, bands at 1 k-point): 26 s on 4 vCPUs (AMD EPYC).", "HSE06 single point with band energies (24 atoms, 3×3×3 k-mesh, bands at 3 k-points): 58 s on 16 vCPUs (AMD EPYC).", "HSE06 single point, 3 runs (cell with vacuum): from 12 min (48 atoms, 4 k-points) to 97 min (96 atoms, 2 k-points) on 16 vCPUs (AMD EPYC), summing to 2.0 h.", "HSE06 single point, unfinished (72 atoms, 4 k-points, cell with vacuum): 5.0 h on 16 vCPUs (AMD EPYC).", "Together these used 190 vCPU-hours.", "These runs were for 15 cuts of its faces together."]}}